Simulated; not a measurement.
{"material": "amorphous SiO₂/largely crystalline HfO₂ with an oxide layer of 50% Gd and 50% P", "family": "dipole layers between amorphous silica and largely crystalline hafnia", "design": {"dopant": "P", "codopant": "Gd", "share": 50}, "added_cations_1e14_per_cm2": {"Gd": 3.63, "P": 3.63}, "method": "Learned potentials made this structure. NEP89 quenched the two films, and PET-MAD relaxed them, and then, with every mass set to 25 u, melted the middle of the stack at 5000 K, held it at 3200 K for 4.5 ps, cooled it to 1400 K in 9 ps and then to 100 K, and relaxed it. r²SCAN in VASP at 420 eV (PAW, Γ point, dipole correction) then relaxed it for up to 12 steps, towards 0.12 eV/Å. Atoms tagged 0 stayed where the potentials put them, and those tagged 2 moved as one body. A threshold shift is the vacuum step of a blank, which is the same stack with a layer of HfO₂, less this stack's. The learned potential is poor for open 4f shells, so it melted Y in place of Gd, and only the DFT relaxation tells the two apart. There Gd is trivalent, with its 4f electrons held in the core, so their levels are left out of the gap. In trials with P alone, no chain of bonds joined the silica to the hafnia in 3 of 16 cells. The shift of such a cell is that of two separate faces with the oxide between them, and not of a bonded gate stack. Our DFT code has no PAW file of Eu, Gd or Yb with 4f in the core, so VASP calculated these cells. The undoped ones are our DFT code's.", "check_against_measurements": "This method missed its check: for six elements, differences between mean shifts were 0.32 V off, where 0.25 was allowed and predicting no change gives 0.44. That supports a large change's direction, and not its size. The other quantities are unchecked. Measured with Gd alone, in other stacks: about −0.35 V from a cap of unknown dose, though +0.11 V without the gate's silicon overlayer (Caraveo-Frescas et al., Applied Physics Letters, 2012). No measured shift was compared for P.", "limits": "There is no silicon channel, gate metal or fixed charge, and the layer was put at the interface by hand. The potentials have no explicit long-range electrostatics. PET-MAD's energies favour large dipoles more than r²SCAN's do, so it probably exaggerates differences between layers. The slab's free faces can set its gap. The melt's height is fixed by an assumed volume for each oxide, which the added thickness mostly repeats.", "note": "This is one small glass. Its step scatters from glass to glass by 0.6 to 1.2 V, depending on the layer, so only the mean of many is a prediction. A state's shares are of its weight inside VASP's PAW spheres, and another division would give other shares.", "zero_of_the_shifts": "The blank only adds HfO₂ to HfO₂, which should shift nothing, yet its vacuum step lies 0.26 ± 0.05 V from that of the stack with no layer, for an unknown cause. So the zero of these shifts is unsure by about that much, and those from the blank were mostly more negative than the measured ones.", "threshold_shift_of_all_cells_V": {"mean": -0.364, "standard_error": 0.089, "cells": 127, "mean_from_the_stack_with_no_layer": -0.092}, "r2SCAN": {"vacuum_step_hafnia_less_silica_eV": -0.208, "slab_gap_eV": 4.208, "highest_filled_state_shares": {"Si": 0.0, "O": 0.94, "Hf": 0.06, "P": 0.0, "Gd": 0.0}, "lowest_empty_state_shares": {"Si": 0.0, "O": 0.14, "Hf": 0.86, "P": 0.0, "Gd": 0.0}, "threshold_shift_V": -1.392, "largest_force_left_eV_per_angstrom": 0.249, "dopants": {"Gd": {"effective_coordination_number": 4.96, "oxygen_bond_angstrom": 2.282, "share_of_its_oxygens_on_Si": 0.1, "share_of_its_oxygens_on_Hf": 0.57}, "P": {"effective_coordination_number": 3.94, "oxygen_bond_angstrom": 1.541, "share_of_its_oxygens_on_Si": 0.06, "share_of_its_oxygens_on_Hf": 0.5}}, "Si_O_Si_bridges": 47, "oxygens_on_one_Si": 2, "O_O_bonds": 0}, "structure_from_the_learned_potentials": {"cell_angstrom": [10.5, 10.5, 30.0], "elements": "Si Si Si Si O Si O O O O O O O O Si O Si O O O O Si Si O Si O Si Si O Si O Si O O Si O O Si Si O Si O O O Si O Si O O O O O O O O Si O O O Si O O O O O O Si O O O Si O O O O Hf Hf Hf O O Hf O Hf O Hf O O Hf O O Hf Hf O O Hf Hf O O Hf Hf O O O O Hf O O Hf O Hf O O Hf O O O O O O O Hf O O O O Hf Hf O O O O O Hf Hf O O O O O O O O Hf Hf P Gd O P O O O O P O O O Gd O O O O Gd O Gd O O O P", "tags": "101101010100101010011001100100000010100100011100110111110010110101011110122222222111122111122121111111221112212121212212111211212211122212122222111111111111111111111111", "positions_angstrom": [[5.216, 9.986, 11.826], [0.029, 0.477, 6.328], [3.833, 1.977, 11.845], [1.39, 1.155, 10.022], [0.359, 4.674, 5.689], [9.354, 2.625, 11.202], [9.82, 3.483, 7.711], [8.656, 1.264, 11.806], [0.684, 6.24, 7.898], [6.808, 9.75, 12.02], [0.181, 1.954, 5.676], [3.672, 9.9, 7.98], [10.161, 7.663, 10.094], [10.15, 7.222, 5.7], [4.427, 3.89, 9.632], [7.643, 7.976, 5.778], [10.276, 6.264, 9.228], [6.54, 6.491, 7.576], [8.519, 3.264, 5.408], [4.976, 10.218, 10.249], [1.338, 8.404, 12.108], [5.299, 6.483, 8.588], [2.772, 0.63, 7.379], [3.373, 2.918, 13.03], [8.29, 10.201, 11.46], [7.267, 3.893, 7.63], [9.726, 9.904, 8.849], [2.04, 5.169, 11.03], [4.418, 3.445, 8.079], [9.18, 8.419, 6.204], [9.658, 9.838, 5.528], [4.358, 3.107, 6.509], [4.987, 6.878, 5.497], [2.139, 1.494, 8.607], [10.437, 5.036, 12.893], [1.559, 10.446, 6.536], [4.088, 8.779, 12.373], [0.732, 6.16, 6.268], [6.57, 6.749, 5.987], [5.239, 7.959, 9.211], [3.713, 6.039, 6.16], [9.44, 8.628, 7.823], [3.912, 6.239, 7.764], [4.793, 2.712, 10.696], [4.201, 9.187, 9.291], [2.957, 6.476, 11.36], [8.556, 4.02, 8.585], [9.779, 0.637, 7.772], [4.763, 0.821, 12.575], [9.939, 6.517, 12.428], [2.232, 6.563, 5.767], [0.3, 2.242, 10.556], [5.346, 5.261, 9.681], [9.309, 9.122, 12.142], [8.436, 3.218, 9.99], [10.311, 7.932, 11.715], [7.074, 5.351, 5.337], [8.817, 5.601, 8.908], [9.517, 3.785, 12.376], [9.993, 3.36, 6.1], [0.64, 5.35, 10.239], [2.584, 1.151, 11.125], [3.708, 4.437, 5.812], [0.562, 10.237, 9.774], [3.584, 1.677, 6.42], [1.463, 4.673, 12.458], [7.146, 3.866, 6.006], [2.905, 4.207, 10.105], [2.862, 8.678, 10.029], [8.439, 10.021, 9.845], [2.807, 8.07, 11.506], [5.812, 2.971, 5.775], [10.03, 8.82, 18.087], [0.688, 6.598, 24.61], [7.691, 6.598, 24.603], [4.191, 10.479, 23.132], [5.94, 2.644, 24.233], [7.69, 10.481, 23.134], [5.94, 4.114, 22.84], [9.443, 6.642, 22.647], [9.44, 2.643, 24.24], [4.426, 2.562, 16.27], [5.146, 8.182, 17.3], [7.74, 10.433, 20.991], [9.473, 6.287, 20.536], [5.942, 6.642, 22.647], [9.441, 4.114, 22.849], [1.562, 4.214, 19.375], [9.157, 5.802, 18.67], [4.721, 7.966, 20.774], [4.774, 0.927, 17.37], [7.691, 5.229, 23.13], [7.686, 3.791, 24.66], [1.504, 2.444, 20.397], [0.691, 5.231, 23.135], [8.181, 4.116, 18.459], [1.938, 6.418, 19.056], [4.944, 6.686, 18.553], [1.492, 8.087, 17.942], [2.452, 0.573, 20.26], [2.345, 8.992, 19.583], [0.627, 5.21, 21.009], [2.437, 1.394, 22.65], [2.439, 9.367, 22.849], [9.247, 9.365, 19.942], [0.35, 0.142, 20.747], [0.564, 6.82, 16.397], [0.688, 10.481, 23.136], [5.942, 1.391, 22.65], [5.908, 6.182, 20.333], [2.437, 6.645, 22.652], [2.13, 0.338, 14.354], [4.19, 5.23, 23.131], [7.967, 0.019, 16.699], [4.192, 6.596, 24.606], [4.061, 5.521, 20.965], [9.439, 9.366, 22.844], [4.191, 3.789, 24.658], [4.249, 0.104, 21.023], [5.941, 9.363, 22.843], [5.972, 9.536, 20.509], [3.202, 0.974, 18.515], [8.276, 3.094, 20.17], [0.69, 1.348, 24.611], [7.518, 8.049, 20.09], [9.894, 2.078, 20.32], [2.44, 2.643, 24.236], [5.456, 9.671, 18.593], [7.689, 9.04, 24.66], [0.687, 9.041, 24.661], [6.261, 4.586, 19.017], [3.156, 3.92, 18.387], [2.863, 7.225, 20.672], [2.439, 7.893, 24.237], [4.191, 9.038, 24.66], [0.69, 3.791, 24.663], [2.253, 4.922, 15.77], [7.69, 1.348, 24.609], [10.47, 7.977, 20.553], [4.19, 1.347, 24.605], [2.44, 4.116, 22.847], [9.44, 1.394, 22.653], [5.941, 7.892, 24.233], [9.439, 7.892, 24.233], [1.286, 6.008, 15.281], [4.785, 4.716, 17.389], [4.717, 9.891, 16.052], [8.011, 1.2, 17.643], [8.059, 6.931, 14.945], [0.124, 5.198, 14.528], [1.976, 7.014, 14.365], [10.359, 3.412, 18.767], [0.983, 0.289, 15.427], [8.442, 2.546, 17.083], [3.202, 7.832, 16.832], [9.026, 0.808, 18.818], [3.113, 8.892, 14.856], [7.212, 5.108, 16.586], [0.93, 1.695, 15.987], [7.208, 7.684, 17.072], [7.681, 5.52, 21.077], [9.095, 8.675, 16.124], [6.581, 1.469, 18.207], [2.653, 2.804, 15.012], [10.19, 10.179, 14.913], [5.518, 6.664, 15.698], [1.565, 9.703, 16.423], [7.058, 6.511, 15.996]]}, "structure_after_r2SCAN": {"cell_angstrom": [10.5, 10.5, 30.0], "elements": "Si Si Si Si O Si O O O O O O O O Si O Si O O O O Si Si O Si O Si Si O Si O Si O O Si O O Si Si O Si O O O Si O Si O O O O O O O O Si O O O Si O O O O O O Si O O O Si O O O O Hf Hf Hf O O Hf O Hf O Hf O O Hf O O Hf Hf O O Hf Hf O O Hf Hf O O O O Hf O O Hf O Hf O O Hf O O O O O O O Hf O O O O Hf Hf O O O O O Hf Hf O O O O O O O O Hf Hf P Gd O P O O O O P O O O Gd O O O O Gd O Gd O O O P", "tags": "101101010100101010011001100100000010100100011100110111110010110101011110122222222111122111122121111111221112212121212212111211212211122212122222111111111111111111111111", "positions_angstrom": [[5.197, 9.949, 11.825], [0.029, 0.477, 6.328], [3.807, 1.956, 11.889], [1.387, 1.142, 10.024], [0.359, 4.674, 5.689], [9.316, 2.575, 11.175], [9.82, 3.483, 7.711], [8.629, 1.215, 11.783], [0.684, 6.24, 7.898], [6.79, 9.705, 12.003], [0.181, 1.954, 5.676], [3.672, 9.9, 7.98], [10.187, 7.644, 10.094], [10.15, 7.222, 5.7], [4.42, 3.881, 9.641], [7.643, 7.976, 5.778], [10.279, 6.252, 9.229], [6.54, 6.491, 7.576], [8.519, 3.264, 5.408], [4.956, 10.212, 10.25], [1.335, 8.379, 12.115], [5.299, 6.483, 8.588], [2.772, 0.63, 7.379], [3.296, 2.819, 13.11], [8.272, 10.151, 11.455], [7.267, 3.893, 7.63], [9.726, 9.904, 8.849], [2.008, 5.12, 11.018], [4.418, 3.445, 8.079], [9.18, 8.419, 6.204], [9.658, 9.838, 5.528], [4.358, 3.107, 6.509], [4.987, 6.878, 5.497], [2.139, 1.494, 8.607], [10.394, 4.954, 12.863], [1.559, 10.446, 6.536], [4.076, 8.731, 12.33], [0.732, 6.16, 6.268], [6.57, 6.749, 5.987], [5.238, 7.96, 9.202], [3.713, 6.039, 6.16], [9.44, 8.628, 7.823], [3.912, 6.239, 7.764], [4.761, 2.729, 10.745], [4.191, 9.18, 9.291], [2.911, 6.437, 11.352], [8.556, 4.02, 8.585], [9.779, 0.637, 7.772], [4.751, 0.783, 12.574], [9.952, 6.469, 12.423], [2.232, 6.563, 5.767], [0.272, 2.208, 10.539], [5.345, 5.254, 9.677], [9.288, 9.066, 12.126], [8.409, 3.172, 9.955], [10.31, 7.889, 11.722], [7.074, 5.351, 5.337], [8.817, 5.601, 8.908], [9.45, 3.742, 12.323], [9.993, 3.36, 6.1], [0.616, 5.3, 10.215], [2.579, 1.13, 11.121], [3.708, 4.437, 5.812], [0.569, 10.22, 9.76], [3.584, 1.677, 6.42], [1.417, 4.586, 12.418], [7.146, 3.866, 6.006], [2.888, 4.202, 10.065], [2.849, 8.642, 10.002], [8.433, 9.99, 9.835], [2.789, 8.033, 11.48], [5.812, 2.971, 5.775], [9.927, 8.519, 18.085], [0.594, 6.276, 24.531], [7.597, 6.275, 24.524], [4.097, 10.156, 23.054], [5.846, 2.321, 24.154], [7.596, 10.158, 23.055], [5.846, 3.792, 22.761], [9.349, 6.32, 22.568], [9.346, 2.321, 24.161], [4.408, 2.218, 16.26], [5.049, 7.87, 17.249], [7.641, 10.107, 20.94], [9.382, 5.964, 20.488], [5.848, 6.319, 22.568], [9.347, 3.792, 22.77], [1.444, 3.881, 19.306], [9.087, 5.482, 18.628], [4.625, 7.654, 20.724], [4.736, 0.6, 17.384], [7.597, 4.906, 23.051], [7.592, 3.469, 24.581], [1.414, 2.116, 20.306], [0.597, 4.908, 23.057], [8.108, 3.802, 18.421], [1.83, 6.119, 19.012], [4.837, 6.406, 18.521], [1.376, 7.788, 17.948], [2.367, 0.246, 20.191], [2.24, 8.682, 19.561], [0.528, 4.878, 20.941], [2.343, 1.072, 22.572], [2.345, 9.044, 22.77], [9.156, 9.049, 19.927], [0.254, -0.173, 20.694], [0.462, 6.574, 16.374], [0.594, 10.159, 23.057], [5.848, 1.069, 22.571], [5.829, 5.886, 20.287], [2.343, 6.323, 22.573], [1.99, 0.167, 14.379], [4.096, 4.907, 23.052], [7.859, -0.296, 16.712], [4.098, 6.273, 24.527], [3.97, 5.206, 20.893], [9.345, 9.043, 22.765], [4.097, 3.466, 24.58], [4.15, -0.22, 20.958], [5.847, 9.041, 22.764], [5.871, 9.218, 20.465], [3.109, 0.634, 18.442], [8.19, 2.77, 20.117], [0.596, 1.026, 24.532], [7.403, 7.733, 20.047], [9.802, 1.761, 20.294], [2.346, 2.32, 24.157], [5.367, 9.335, 18.549], [7.595, 8.717, 24.582], [0.593, 8.718, 24.582], [6.187, 4.306, 18.961], [2.955, 3.636, 18.188], [2.789, 6.895, 20.616], [2.345, 7.571, 24.158], [4.097, 8.716, 24.581], [0.596, 3.469, 24.584], [2.177, 4.732, 15.702], [7.596, 1.026, 24.531], [10.372, 7.65, 20.494], [4.096, 1.024, 24.526], [2.346, 3.793, 22.768], [9.346, 1.072, 22.574], [5.847, 7.569, 24.154], [9.345, 7.57, 24.154], [1.194, 5.8, 15.253], [4.731, 4.413, 17.323], [4.643, 9.607, 16.034], [7.92, 0.882, 17.655], [7.939, 6.656, 14.871], [0.028, 5.015, 14.498], [1.842, 6.82, 14.33], [10.24, 3.096, 18.726], [0.797, 0.069, 15.401], [8.323, 2.219, 17.066], [3.076, 7.621, 16.824], [8.951, 0.492, 18.801], [2.99, 8.701, 14.841], [7.163, 4.823, 16.521], [0.753, 1.434, 16.04], [7.112, 7.388, 17.016], [7.592, 5.2, 21.009], [9.045, 8.4, 16.073], [6.508, 1.142, 18.256], [2.545, 2.543, 15.136], [10.018, 10.022, 14.807], [5.423, 6.345, 15.672], [1.308, 9.4, 16.344], [6.974, 6.219, 15.944]]}, "run_times": ["melt and quench of 2 cells with the learned potential PET-MAD, 64 runs (168 atoms): 2,026 to 5,715 s each on 4 vCPUs (AMD EPYC, Intel Xeon).", "r²SCAN relaxation in VASP, 127 runs (168 atoms): 1,042 to 12,945 s each on 16 vCPUs (AMD EPYC, Intel Xeon).", "HSE06 single point in VASP, 4 runs (168 atoms): 2,112 to 3,821 s each on 16 vCPUs (AMD EPYC)."]}